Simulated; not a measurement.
{"formula": "V5Cr4Mn", "space_group": "P4/mmm", "property": "relaxed structure and formation energy", "method": {"name": "r²SCAN", "program": "dft", "known_error": "On magnetic metals in our tests, it missed measured formation enthalpies by 0.08 eV per atom and volumes by 2% on average. Its competing phases and elements may have used any of our builds. Put on one zero, their energies agreed within 0.13 meV per atom in nine of ten, but about one magnetic run in fifty ended in another state."}, "notes": ["A learned potential took the relaxation's first steps, and DFT finished it. No distortion of lower symmetry was looked for, except any that an order of spins or orbitals brings, so the crystal may be unstable against one.", "The hull is built from a list of measured and predicted phases of these elements, in the same method. Most of those were relaxed by a learned potential and then loosely by DFT, which in a few left the potential's cell as it was.", "In our tests the cohesive energies of 22 transition metals missed by 0.4 eV per atom on average, and a compound carries its elements' errors in proportion.", "The states at the Fermi level are averaged over about 0.1 eV.", "A label such as V1 counts that element's sites, in the structure's order.", "The formation energy is relative to bcc V, antiferromagnetic bcc Cr and antiferromagnetic δ-Mn (lower in r²SCAN than its usual form).", "Our list of phases has no other structure of this formula, so none was compared.", "r²SCAN puts the magnetic metals Cr, Fe and Co too low in energy beside many of their compounds, so one that has been made can seem unstable, most of all where that element is among its competing phases. In our tests, the formation energies of CoSb, Co₂P, Zr₂Co, HfCo₂, FeGe, FeSi and Cr₃Si lay about 0.1 to 0.2 eV per atom above measured ones, but those of Pt's alloys with Cr or Fe (CrPt₃, FePt, FePt₃ and Fe₃Pt) lay about as far below.", "r²SCAN can give a metal moments that are too large, or that the real one lacks, and can choose the wrong order."], "structure": {"cell": {"a": 2.944, "c": 14.702}, "sites": [["V", "1a", 0, 0, 0], ["V", "2g", 0, 0, 0.1997], ["V", "2g", 0, 0, 0.3996], ["Cr", "2h", 0.5, 0.5, 0.1002], ["Cr", "2h", 0.5, 0.5, 0.301], ["Mn", "1d", 0.5, 0.5, 0.5]], "relaxed_in": "r²SCAN", "before_relaxation": {"source": "a calculated one from the Alexandria database", "space_group": "P4/mmm", "cell": {"a": 2.903, "c": 14.559}, "sites": [["V", "1a", 0, 0, 0], ["V", "2g", 0, 0, 0.2013], ["V", "2g", 0, 0, 0.4015], ["Cr", "2h", 0.5, 0.5, 0.1004], ["Cr", "2h", 0.5, 0.5, 0.3012], ["Mn", "1d", 0.5, 0.5, 0.5]]}}, "values": {"formation_energy_eV_per_atom": -0.027, "energy_above_hull_meV_per_atom": 21, "cohesive_energy_eV_per_atom": 4.08, "band_gap_eV": 0.0, "states_at_fermi_level_per_eV_per_atom": 0.81, "unenhanced_sommerfeld_coefficient_mJ_per_K2_per_mol_of_atoms": 1.9, "density_g_per_cm3": 6.75, "volume_Å3_per_atom": 12.74, "magnetic_order": "ferrimagnetic", "kind_of_order_is_decided_in_this_method": true, "net_moment_μB_per_formula_unit": 2.83, "dimensions_of_bonding": 3, "is_polar": false, "nearest_neighbours_Å": {"V–Cr": 2.54, "V–Mn": 2.55}, "neighbours": {"V1": "8 Cr at 2.55 Å and 6 V at 2.94 Å", "V2": "8 Cr (4 at 2.54 and 4 at 2.56 Å) and 6 V at 2.94 Å", "V3": "4 Cr at 2.54 Å, 4 Mn at 2.55 Å and 6 V (5 at 2.94 and 1 at 2.95 Å)", "Cr1": "8 V (4 at 2.54 and 4 at 2.55 Å) and 6 Cr (4 at 2.94 and 2 at 2.95 Å)", "Cr2": "8 V (4 at 2.54 and 4 at 2.56 Å), 1 Mn at 2.93 Å and 5 Cr (4 at 2.94 and 1 at 2.95 Å)", "Mn": "8 V at 2.55 Å, 2 Cr at 2.93 Å and 4 Mn at 2.94 Å"}, "lowest_mixture_of_other_formulas": [{"formula": "V2CrMn", "space_group": "Fm-3m", "share_of_atoms": 0.4, "formation_energy_eV_per_atom": -0.12, "structure_is_from": "the Materials Project"}, {"formula": "Cr", "share_of_atoms": 0.3}, {"formula": "V", "share_of_atoms": 0.3}], "energy_above_that_mixture_meV_per_atom": 21}, "notes_on_the_results": {"notes": ["The relaxed crystal is itself among the listed phases, one from Alexandria."]}, "run_times": {"relaxation_and_ground_state": ["The learned potential PET-OMat, first guess at the structure, which DFT may not use (10 atoms): 10 s on 4 vCPUs (AMD EPYC).", "r²SCAN single point, 3 runs (10 atoms, spin-polarised): from 30 s (72 k-points) to 77 s (400 k-points, light settings) on 4 vCPUs (AMD EPYC), summing to 3.0 min.", "r²SCAN relaxation, 3 runs (10 atoms, spin-polarised): from 17 s (324 k-points, 6 steps) to 18 s (324 k-points, 7 steps) on 16 vCPUs (AMD EPYC), summing to 53 s.", "r²SCAN relaxation (10 atoms, 324 k-points, 6 steps): 24 s on 4 vCPUs (AMD EPYC).", "r²SCAN single point, 92 runs (10 atoms): from 17 s to 99 s (both of those: 507 k-points, spin-polarised, light settings) on 4 vCPUs (AMD EPYC), summing to 76 min.", "r²SCAN single point, 3 runs (spin-polarised): from 17 s (10 atoms, 864 k-points) to 29 s (20 atoms, 200 k-points, light settings) on 16 vCPUs (AMD EPYC), summing to 67 s.", "r²SCAN single point with band energies (10 atoms, 676 k-points, bands at 175 k-points, spin-polarised): 24 s on 16 vCPUs (Intel Xeon).", "Together these used 6.0 vCPU-hours."]}}